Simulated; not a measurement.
{"material": "amorphous SiO₂/largely crystalline HfO₂ with an oxide layer of 50% Sn and 50% Te", "family": "dipole layers between amorphous silica and largely crystalline hafnia", "design": {"dopant": "Sn", "codopant": "Te", "share": 50}, "added_cations_1e14_per_cm2": {"Sn": 3.63, "Te": 3.63}, "method": "Learned potentials made this structure. NEP89 quenched the two films, and PET-MAD relaxed them, and then, with every mass set to 25 u, melted the middle of the stack at 5000 K, held it at 3200 K for 4.5 ps, cooled it to 1400 K in 9 ps and then to 100 K, and relaxed it. r²SCAN at 500 eV (PAW, Γ point, dipole correction) then relaxed it for up to 12 steps, towards 0.12 eV/Å. Atoms tagged 0 stayed where the potentials put them, and those tagged 2 moved as one body. The undoped stacks' and crystalline oxides' values were calculated beforehand in the DFT code, with the same PAW files. A threshold shift is the vacuum step of a blank, which is the same stack with a layer of HfO₂, less this stack's.", "check_against_measurements": "This method missed its check: for six elements, differences between mean shifts were 0.32 V off, where 0.25 was allowed and predicting no change gives 0.44. That supports a large change's direction, and not its size. The other quantities are unchecked. No measured shift was compared for Sn. No measured shift was compared for Te.", "limits": "There is no silicon channel, gate metal or fixed charge, and the layer was put at the interface by hand. The potentials have no explicit long-range electrostatics. PET-MAD's energies favour large dipoles more than r²SCAN's do, so it probably exaggerates differences between layers. The slab's free faces can set its gap. The melt's height is fixed by an assumed volume for each oxide, which the added thickness mostly repeats.", "note": "This is one small glass. Its step scatters from glass to glass by 0.6 to 1.2 V, depending on the layer, so only the mean of many is a prediction. A state's shares are as the DFT code divides it among the atoms, and another division would give other shares.", "zero_of_the_shifts": "The blank only adds HfO₂ to HfO₂, which should shift nothing, yet its vacuum step lies 0.26 ± 0.05 V from that of the stack with no layer, for an unknown cause. So the zero of these shifts is unsure by about that much, and those from the blank were mostly more negative than the measured ones.", "threshold_shift_of_all_cells_V": {"mean": -0.39, "standard_error": 0.078, "cells": 126, "mean_from_the_stack_with_no_layer": -0.134}, "r2SCAN": {"vacuum_step_hafnia_less_silica_eV": -1.839, "slab_gap_eV": 3.471, "highest_filled_state_shares": {"Si": 0.01, "O": 0.94, "Hf": 0.01, "Sn": 0.01, "Te": 0.02}, "lowest_empty_state_shares": {"Si": 0.03, "O": 0.47, "Hf": 0.01, "Sn": 0.08, "Te": 0.4}, "threshold_shift_V": -0.093, "largest_force_left_eV_per_angstrom": 0.481, "dopants": {"Sn": {"effective_coordination_number": 5.09, "oxygen_bond_angstrom": 2.028, "share_of_its_oxygens_on_Si": 0.58, "share_of_its_oxygens_on_Hf": 0.26}, "Te": {"effective_coordination_number": 3.35, "oxygen_bond_angstrom": 1.942, "share_of_its_oxygens_on_Si": 0.27, "share_of_its_oxygens_on_Hf": 0.27}}, "Si_O_Si_bridges": 41, "oxygens_on_one_Si": 15, "O_O_bonds": 0}, "structure_from_the_learned_potentials": {"cell_angstrom": [10.5, 10.5, 30.0], "elements": "Si O O O O Si Si O O O Si O Si O O Si Si O Si Si O O O O O O O Si O O Si O O O O O O O Si O Si Si O O Si O Si O O O O Si O O O O Si O O O Si O O Si O O Si O O Si Si Si O Hf Hf O O O O O O O O Hf O Hf O O O O O Hf O Hf O Hf O O O O O Hf Hf O O Hf Hf O O O O O Hf Hf O O O O Hf Hf O O O O Hf Hf O O O O Hf Hf O O Hf Hf O Hf Hf O O O Hf O O O Sn O O Te O Te Te O O Sn O O Te O O Sn O O Sn O O O", "tags": "000001011011011100101010101100101100001101100101011011011110000110100100221222121111112221212121122121112212111222111122122112111222222112212211111111111111111111111111", "positions_angstrom": [[2.89, 8.423, 5.933], [7.888, 6.806, 6.281], [8.286, 2.009, 7.26], [9.665, 8.575, 5.785], [4.387, 8.602, 5.358], [1.201, 4.579, 14.526], [6.776, 9.222, 8.814], [4.122, 3.431, 9.959], [0.495, 5.125, 13.182], [8.072, 8.752, 7.951], [9.136, 0.552, 12.603], [9.703, 4.978, 10.973], [1.938, 3.24, 7.0], [7.27, 10.458, 9.747], [8.484, 6.05, 13.037], [8.974, 6.103, 10.03], [1.843, 8.073, 8.474], [3.144, 2.26, 6.52], [7.131, 6.407, 12.221], [1.388, 6.0, 6.475], [6.112, 2.098, 10.672], [4.971, 0.527, 5.768], [9.45, 9.467, 12.323], [1.742, 9.541, 5.576], [5.798, 5.669, 12.797], [8.966, 5.626, 8.469], [7.454, 6.119, 10.646], [4.208, 5.71, 17.562], [0.643, 9.047, 7.933], [0.4, 2.81, 6.696], [0.45, 1.052, 10.269], [2.182, 4.626, 6.237], [4.209, 7.796, 12.015], [1.51, 10.025, 15.892], [7.006, 9.18, 5.523], [5.868, 2.868, 6.212], [1.496, 6.551, 8.006], [10.315, 5.756, 6.177], [10.438, 8.694, 11.291], [5.971, 8.233, 9.86], [8.16, 8.385, 6.356], [6.596, 0.64, 11.078], [0.66, 9.929, 10.463], [10.125, 0.452, 6.305], [8.85, 5.644, 6.846], [1.796, 1.974, 10.543], [0.329, 9.528, 6.395], [2.326, 7.886, 9.986], [4.987, 1.571, 8.272], [9.929, 1.428, 11.473], [0.92, 7.806, 12.244], [9.874, 1.693, 7.277], [1.931, 3.386, 17.355], [5.361, 10.161, 11.528], [2.157, 7.042, 5.498], [6.739, 8.006, 12.36], [5.547, 8.568, 11.386], [2.076, 4.716, 10.886], [9.676, 7.587, 10.299], [5.635, 9.435, 7.688], [4.702, 1.822, 6.679], [6.578, 3.609, 8.574], [3.113, 8.473, 7.55], [9.492, 4.809, 12.6], [7.555, 0.763, 12.342], [1.97, 3.516, 8.585], [2.497, 3.398, 10.074], [10.328, 1.296, 8.762], [8.047, 4.34, 6.382], [5.437, 2.72, 9.358], [7.188, 3.207, 7.104], [5.518, 9.542, 6.074], [3.546, 2.226, 22.815], [0.046, 0.756, 24.208], [1.76, 7.569, 19.253], [7.042, 2.226, 22.819], [5.291, 4.713, 24.584], [5.297, 7.154, 24.635], [5.366, 8.967, 21.006], [5.298, 9.963, 24.581], [3.014, 8.121, 14.688], [7.201, 6.427, 18.982], [8.808, 8.844, 21.01], [3.502, 10.156, 20.515], [3.532, 2.987, 19.563], [0.082, 4.985, 20.573], [0.043, 4.754, 22.628], [0.04, 7.477, 22.822], [0.051, 10.005, 22.623], [7.385, 3.822, 18.63], [1.798, 9.96, 24.579], [5.518, 7.708, 19.325], [3.543, 4.754, 22.629], [3.6, 4.847, 20.423], [0.044, 2.228, 22.821], [7.096, 5.004, 20.511], [1.745, 8.827, 20.964], [3.544, 7.475, 22.825], [8.792, 4.713, 24.583], [1.842, 6.105, 20.736], [7.048, 7.473, 22.816], [1.683, 2.298, 19.211], [8.846, 7.626, 19.432], [2.902, 5.829, 18.566], [1.798, 1.902, 24.631], [3.547, 0.756, 24.206], [5.45, 2.569, 18.998], [8.79, 7.158, 24.642], [4.1, 5.072, 16.079], [3.044, 5.856, 13.179], [8.732, 3.614, 20.866], [3.55, 10.0, 22.624], [7.044, 6.007, 24.212], [8.792, 3.343, 23.11], [5.543, 3.648, 20.921], [8.802, 0.843, 20.682], [5.2, 6.221, 20.658], [0.066, 1.069, 18.939], [7.043, 0.758, 24.21], [8.794, 8.593, 23.107], [7.065, 1.28, 18.939], [1.792, 4.71, 24.583], [8.798, 9.966, 24.575], [8.886, 6.176, 20.826], [8.865, 2.202, 18.995], [1.793, 8.591, 23.107], [1.88, 7.843, 17.205], [5.086, 0.874, 20.273], [2.822, 0.662, 18.27], [5.292, 1.906, 24.638], [5.293, 3.346, 23.11], [5.297, 8.591, 23.108], [1.788, 7.152, 24.637], [7.044, 10.003, 22.626], [0.039, 6.006, 24.213], [6.992, 10.393, 20.481], [1.615, 3.576, 20.942], [1.795, 3.344, 23.108], [3.541, 6.005, 24.215], [4.962, 2.412, 17.116], [8.792, 1.906, 24.637], [7.045, 4.751, 22.628], [0.052, 10.242, 20.509], [3.346, 1.238, 15.369], [7.165, 8.935, 19.05], [7.28, 3.686, 15.51], [8.942, 2.583, 15.064], [2.456, 3.612, 14.395], [8.926, 3.447, 13.194], [1.282, 8.108, 15.467], [8.98, 5.539, 16.886], [4.481, 6.848, 13.81], [3.277, 10.341, 16.611], [0.045, 3.765, 15.405], [4.969, 7.119, 17.458], [0.365, 4.778, 17.241], [3.602, 8.601, 19.198], [9.414, 0.895, 14.156], [7.209, 4.915, 16.939], [9.014, 2.223, 17.007], [5.027, 4.701, 18.563], [3.461, 3.128, 16.037], [0.096, 6.238, 18.791], [10.489, 3.684, 18.934], [2.233, 6.566, 11.461], [1.859, 0.846, 20.706], [1.324, 5.793, 15.671], [0.013, 8.771, 19.066]]}, "structure_after_r2SCAN": {"cell_angstrom": [10.5, 10.5, 30.0], "elements": "Si O O O O Si Si O O O Si O Si O O Si Si O Si Si O O O O O O O Si O O Si O O O O O O O Si O Si Si O O Si O Si O O O O Si O O O O Si O O O Si O O Si O O Si O O Si Si Si O Hf Hf O O O O O O O O Hf O Hf O O O O O Hf O Hf O Hf O O O O O Hf Hf O O Hf Hf O O O O O Hf Hf O O O O Hf Hf O O O O Hf Hf O O O O Hf Hf O O Hf Hf O Hf Hf O O O Hf O O O Sn O O Te O Te Te O O Sn O O Te O O Sn O O Sn O O O", "tags": "000001011011011100101010101100101100001101100101011011011110000110100100221222121111112221212121122121112212111222111122122112111222222112212211111111111111111111111111", "positions_angstrom": [[2.89, 8.423, 5.933], [7.888, 6.806, 6.281], [8.286, 2.009, 7.26], [9.665, 8.575, 5.785], [4.387, 8.602, 5.358], [1.921, 4.786, 14.147], [6.776, 9.222, 8.814], [4.15, 3.43, 9.934], [0.841, 5.308, 12.997], [8.072, 8.752, 7.951], [9.15, 0.555, 12.566], [9.919, 5.087, 10.891], [1.938, 3.24, 7.0], [7.257, 10.443, 9.764], [8.712, 6.081, 13.012], [9.063, 6.152, 10.0], [1.843, 8.073, 8.474], [3.144, 2.26, 6.52], [7.298, 6.349, 12.254], [1.388, 6.0, 6.475], [6.07, 2.04, 10.693], [4.971, 0.527, 5.768], [9.445, 9.476, 12.265], [1.742, 9.541, 5.576], [6.014, 5.564, 12.907], [8.966, 5.626, 8.469], [7.572, 6.069, 10.678], [4.914, 5.798, 17.189], [0.643, 9.047, 7.933], [0.4, 2.81, 6.696], [0.463, 1.096, 10.258], [2.182, 4.626, 6.237], [4.331, 7.574, 11.928], [1.972, 10.056, 15.903], [7.006, 9.18, 5.523], [5.868, 2.868, 6.212], [1.496, 6.551, 8.006], [10.315, 5.756, 6.177], [10.488, 8.748, 11.257], [6.042, 8.169, 9.835], [8.16, 8.385, 6.356], [6.584, 0.594, 11.11], [0.726, 9.988, 10.466], [10.125, 0.452, 6.305], [8.85, 5.644, 6.846], [1.782, 2.043, 10.568], [0.329, 9.528, 6.395], [2.346, 7.918, 9.978], [4.987, 1.571, 8.272], [9.881, 1.434, 11.41], [0.977, 7.893, 12.228], [9.874, 1.693, 7.277], [2.631, 3.398, 17.062], [5.404, 10.045, 11.566], [2.157, 7.042, 5.498], [6.808, 7.924, 12.369], [5.621, 8.459, 11.363], [2.238, 4.804, 10.836], [9.723, 7.652, 10.254], [5.635, 9.435, 7.688], [4.702, 1.822, 6.679], [6.578, 3.609, 8.574], [3.113, 8.473, 7.55], [9.812, 4.935, 12.517], [7.557, 0.752, 12.367], [1.97, 3.516, 8.585], [2.533, 3.433, 10.063], [10.328, 1.296, 8.762], [8.047, 4.34, 6.382], [5.456, 2.7, 9.361], [7.188, 3.207, 7.104], [5.518, 9.542, 6.074], [4.341, 2.346, 22.51], [0.84, 0.875, 23.904], [2.539, 7.628, 18.976], [7.837, 2.345, 22.515], [6.086, 4.833, 24.28], [6.092, 7.274, 24.331], [6.164, 9.054, 20.683], [6.093, 10.082, 24.276], [3.208, 8.26, 14.338], [7.983, 6.524, 18.671], [9.61, 8.943, 20.692], [4.279, 10.247, 20.194], [4.327, 3.13, 19.204], [0.88, 5.126, 20.284], [0.838, 4.873, 22.323], [0.835, 7.597, 22.518], [0.846, 10.124, 22.319], [8.137, 3.956, 18.376], [2.593, 10.079, 24.274], [6.289, 7.807, 18.976], [4.338, 4.874, 22.325], [4.352, 4.911, 20.174], [0.839, 2.348, 22.517], [7.879, 5.104, 20.217], [2.526, 8.936, 20.653], [4.339, 7.594, 22.521], [9.587, 4.833, 24.279], [2.625, 6.218, 20.485], [7.843, 7.592, 22.512], [2.475, 2.387, 18.958], [9.64, 7.71, 19.119], [3.743, 5.876, 18.334], [2.593, 2.021, 24.327], [4.342, 0.875, 23.902], [6.214, 2.643, 18.581], [9.585, 7.277, 24.338], [4.646, 5.198, 15.683], [3.129, 5.886, 13.22], [9.517, 3.711, 20.583], [4.345, 10.119, 22.32], [7.839, 6.127, 23.907], [9.587, 3.463, 22.806], [6.309, 3.76, 20.571], [9.558, 0.936, 20.418], [5.961, 6.275, 20.244], [0.827, 1.19, 18.706], [7.838, 0.877, 23.906], [9.588, 8.713, 22.803], [7.871, 1.387, 18.596], [2.586, 4.829, 24.279], [9.593, 10.086, 24.271], [9.662, 6.284, 20.534], [9.638, 2.355, 18.835], [2.588, 8.71, 22.803], [2.757, 7.867, 16.948], [5.862, 0.964, 19.902], [3.543, 0.675, 18.052], [6.087, 2.026, 24.333], [6.088, 3.465, 22.805], [6.092, 8.711, 22.804], [2.583, 7.272, 24.333], [7.84, 10.123, 22.322], [0.834, 6.125, 23.909], [7.763, 10.488, 20.151], [2.45, 3.702, 20.662], [2.59, 3.463, 22.803], [4.336, 6.125, 23.91], [5.545, 2.342, 16.756], [9.587, 2.026, 24.332], [7.84, 4.87, 22.324], [0.836, 10.331, 20.212], [3.76, 1.234, 15.098], [7.951, 9.034, 18.726], [7.844, 3.643, 15.481], [9.562, 2.705, 14.894], [3.092, 3.652, 14.064], [9.339, 3.536, 13.082], [1.702, 8.153, 15.45], [9.708, 5.568, 16.579], [4.691, 6.785, 13.829], [3.821, 10.363, 16.347], [0.784, 3.786, 14.994], [5.707, 7.192, 17.109], [0.956, 4.627, 16.88], [4.379, 8.67, 18.903], [9.552, 0.919, 14.086], [7.892, 5.072, 16.694], [9.984, 2.619, 16.845], [5.889, 4.704, 17.911], [4.071, 3.127, 15.679], [0.861, 6.317, 18.494], [11.311, 3.782, 18.739], [2.285, 6.634, 11.477], [2.654, 0.958, 20.456], [1.909, 5.852, 15.479], [0.81, 8.866, 18.748]]}, "run_times": ["melt and quench of 2 cells with the learned potential PET-MAD, 64 runs (168 atoms): 2,907 to 5,144 s each on 4 vCPUs (AMD EPYC).", "r²SCAN relaxation, 128 runs (168 atoms): 144 to 926 s each on 16 vCPUs (AMD EPYC, Intel Xeon).", "HSE06 single point, 4 runs (168 atoms): 432 to 620 s each on 16 vCPUs (AMD EPYC)."]}